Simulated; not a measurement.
{"formula": "USbTe", "space_group": "P4/nmm", "property": "surface energy and work function", "of": {"face": "(0 0 1)", "termination": "Te, with U at 0.95 Å beneath it as cut"}, "method": {"name": "r²SCAN+rVV10 on a slab", "program": "dft", "known_error": "In our r²SCAN tests on four faces of Fe and Ni, work functions were 0.25 to 1.0 eV too low, and Fe's mean surface energy matched measurement; other magnets' are untested."}, "notes": ["The slab was started in the crystal's magnetic order, and no other was tried at the face.", "Its f electrons can settle in other orbitals than the crystal's, which isn't checked directly. In our tests that moved a metal's surface energy by about 0.1 J/m², and made an oxide's far too high.", "The surface stress is rough: in our test on one face of a metal, it went from 0.8 to 1.9 N/m with the mesh and the thickness.", "The moments are sizes, for each element's outermost atoms, however deep those lie. Each is within a sphere whose radius is about 0.4 of its atom's shortest bond, so a change in that bond at the face changes the value by that alone.", "The cut breaks 10.7 U–Te (3.31 Å) bonds per nm², for the two new faces together.", "The slab is bare and stoichiometric. A learned potential (PET-OMat) chose its cut and starting positions, from which r²SCAN+rVV10 relaxed it. A reconstruction may have been missed, and no other thickness was tried.", "The values leave out spin–orbit coupling.", "The remaining notes are on the crystal's structure and ground state.", "A partly filled 5f shell has several states in r²SCAN, and a calculation can end in one that is up to 0.1 eV per atom above the lowest, with another gap and another ranking of the magnetic orders. In our tests, r²SCAN's volumes for metals with moments on uranium ran from 4% too small to 7% too large.", "DFT can miss strong correlation in the 5f bands of uranium, so the real states at the Fermi level may be quite different.", "r²SCAN+rVV10 can give a metal moments that are too large, or that the real one lacks, and can choose the wrong order."], "caution": "The crystal's structure or ground state is in some doubt; see the notes after the results.", "structure": {"origin_choice": 2, "cell": {"a": 4.32, "c": 9.262}, "sites": [["U", "2c", 0.25, 0.25, 0.27], ["Sb", "2a", 0.75, 0.25, 0], ["Te", "2c", 0.25, 0.25, 0.6273]], "relaxed_in": "r²SCAN+rVV10", "starting_structure": "a measured one from the Crystallography Open Database", "slab": {"atoms": 12, "thickness_A": 18.5, "surface_cell": {"a": 4.32, "b": 4.32, "gamma": 90.0}}}, "values": {"surface_energy_J_per_m2": 0.54, "work_function_eV": 4.78, "tensile_surface_stress_averaged_over_directions_N_per_m": 1.8, "outer_atoms_move_out_from_slab_middle_A": {"Te": 0.09}, "moment_within_spheres_of_topmost_atoms_μB": {"U": 2.64}, "their_moment_within_spheres_in_the_crystal_μB": {"U": 2.6}}, "ground_state": {"method": "r²SCAN+rVV10", "program": "dft", "energy_above_hull_meV_per_atom": 0, "magnetic_order": "ferromagnetic", "kind_of_order_is_decided_in_this_method": false}, "notes_on_the_results": {"notes": ["The remaining notes are on the crystal's structure and ground state.", "Only estimates put some other structures of this formula higher, so one may still be lower. They rest partly on a stored DFT result in the DFT code's r²SCAN, shifted by a fit to the scale of the DFT code's r²SCAN+rVV10, and partly on a structure that a learned potential relaxed, and DFT didn't.", "The ground state's moments on uranium are the spins alone, without the orbital moments that spin–orbit coupling brings. The real moments on uranium, and their order, may be quite different, and in many such metals they vanish.", "The magnetic order is undecided, since the lowest states are too close to rank with confidence."]}, "run_times": {"this_property": ["The learned potential PET-OMat, first guess at the structure, which DFT may not use (6 atoms): 9 s on 4 vCPUs (Intel Xeon).", "The learned potential PET-OMat, screening and relaxations of candidate slabs, 3 runs (at most 96 atoms): from 26 s (1 face) to 54 s (12 faces) on 16 vCPUs, summing to 1.9 min.", "r²SCAN+rVV10 relaxation in a fixed cell, 3 runs (spin-polarised, cell with vacuum): from 2.0 min (12 atoms, 81 k-points, 4 steps) to 21 min (18 atoms, 36 k-points, 5 steps) on 16 vCPUs (Intel Xeon), summing to 35 min.", "r²SCAN+rVV10 relaxation in a fixed cell (36 atoms, 18 k-points, spin-polarised, cell with vacuum, 5 steps): 2.8 h on 32 vCPUs (Intel Xeon).", "r²SCAN+rVV10 single point, 7 runs (spin-polarised): from 44 s (6 atoms, 1,170 k-points) to 31 min (18 atoms, 78 k-points, cell with vacuum) on 16 vCPUs, summing to 46 min.", "r²SCAN+rVV10 single point (36 atoms, 39 k-points, spin-polarised, cell with vacuum): 1.8 h on 32 vCPUs (Intel Xeon).", "r²SCAN+rVV10 relaxation in a fixed cell, with its SCF unconverged (36 atoms, 18 k-points, spin-polarised, cell with vacuum): 56 min on 16 vCPUs (Intel Xeon).", "r²SCAN+rVV10 single point, with its SCF unconverged (36 atoms, 39 k-points, spin-polarised, cell with vacuum): 77 min on 16 vCPUs (Intel Xeon).", "Together these used 207 vCPU-hours.", "These runs were for 4 cuts of its faces together."]}}